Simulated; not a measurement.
{"formula": "Cs2NbI2Br4", "space_group": "I4/mmm", "property": "orbital make-up of the electronic states", "method": {"name": "r²SCAN+rVV10, with Löwdin's projections of the states", "program": "our DFT code", "known_error": "In our tests on 61 crystals, our DFT code and VASP agreed within 0.05 eV on a centre and 1 point on a share nine times in ten, but another choice of orbitals often changes a share by 10 to 60% of itself, and typically moves a centre by 0.1 eV, or by 0.3 for an early metal's d and 0.7 for a metal's p."}, "notes": ["Our DFT code projects the states on free atoms' orbitals, made orthogonal by Löwdin's method, and our own script averages over energy, so counts and shares are approximate.", "The values leave out spin–orbit coupling.", "The remaining notes are on the crystal's structure and ground state.", "Without a U, the gap in r²SCAN+rVV10 of a compound with moments on an open d shell can be several times too narrow.", "r²SCAN+rVV10 can choose the wrong magnetic order, or give one to a crystal that really has none."], "caution": "The crystal's structure or ground state is in some doubt; see the notes after the results.", "structure": {"cell": {"a": 7.789, "c": 10.99}, "sites": [["Cs", "4d", 0, 0.5, 0.25], ["Nb", "2a", 0, 0, 0], ["I", "4e", 0, 0, 0.2569], ["Br", "8h", 0.2339, 0.2339, 0]], "relaxed_in": "r²SCAN+rVV10", "starting_structure": "a calculated one from the Alexandria database"}, "values": {"filled_shells": null, "shares_of_the_band_edges_percent": null}, "ground_state": {"method": "r²SCAN+rVV10", "program": "our DFT code", "energy_above_hull_meV_per_atom": 4, "magnetic_order": "ferromagnetic", "kind_of_order_is_decided_in_this_method": false}, "notes_on_the_results": {"notes": ["A run for this analysis departs from the ground state's: the bands overlap by at least 0.47 eV where they had a gap of 0.12, though this report still divides filled states from empty ones at the valence-band top. So one of the two isn't converged, or they are in different states. For that reason its figures, which follow, don't count as the crystal's values. Filled states per atom, of the shells that this analysis covers, with their centre, and in brackets their mean energies around the 10% and the 90% mark: Cs 5p, 6.0 electrons at −8.62 eV (−8.69 to −8.56); Nb 4d, 4.4 electrons at −3.17 eV (−7.85 to −0.19); I 5p, 5.5 electrons at −2.65 eV (−4.23 to −1.80); Br 4p, 5.5 electrons at −3.53 eV (−4.85 to −2.16). Energies are from the valence-band top, and states are counted down to −17 eV. A shell may have gaps between its marks, and a little weight in a distant band can pull either one far out.", "A run for this analysis departs from the ground state's: the bands overlap by at least 0.47 eV where they had a gap of 0.12, though this report still divides filled states from empty ones at the valence-band top. So one of the two isn't converged, or they are in different states. For that reason its figures, which follow, don't count as the crystal's values. States within 0.3 eV of the valence-band top: 67% Nb 4d, 16% Br 4p, 15% I 5p and 3% in other orbitals. The highest filled state itself is 76% Nb 4d, 15% Br 4p and 9% in other orbitals. States within 0.3 eV of the conduction-band bottom: 73% Nb 4d, 22% Br 4p, 1% I 5p and 4% in other orbitals. The lowest empty state itself is 72% Nb 4d, 14% Br 4p, 11% I 5p and 3% in other orbitals. The analysis covers only Nb 4d, I 5p and Br 4p, so any other shell, such as the s of Cs and Nb, counts among the other orbitals, however large its part. The other spin's edge lies 1.28 eV below the top and 0.47 eV above the bottom. The top and the bottom have the same spin.", "The remaining notes are on the crystal's structure and ground state.", "The magnetic order is undecided, since the lowest states are too close to rank with confidence.", "A distortion to a lower symmetry shifts atoms by up to 0.01 Å, which is averaged out in the structure that is given."]}, "run_times": {"this_property": ["Our DFT code, r²SCAN+rVV10 single point with density of states, 2 runs (9 atoms, 10×10×10 k-mesh for the density of states, spin-polarised): 70 s (6×6×6 k-mesh) and 71 s (8×8×8 k-mesh) on 16 vCPUs (AMD EPYC)."]}}